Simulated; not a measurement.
{"formula": "Fr4CoO4", "space_group": "C2/m", "property": "effective masses", "method": {"name": "r²SCAN+U+rVV10 without spin–orbit coupling or phonons, as the bare bands' conductivity masses, averaged over each edge's carriers at 300 K", "program": "The DFT code and BoltzTraP2 26.3.1"}, "notes": ["A carrier's mass is the harmonic mean over directions.", "The distance to the next band is the least at one k-point, among the states within 0.1 eV of the edge.", "The moments are held in their order, which a real crystal may have lost at 300 K. Another order, even of nearly the same energy, can halve or double a heavy mass.", "Values are capped at 50 mₑ. A heavier mass is only rough, and the interpolation's noise can make it far too light.", "These masses can depend strongly on the U, and with the same U two codes differed by a quarter in one of our tests. Real carriers in such a crystal may hop as small polarons, which are left out.", "The remaining notes are on the crystal's structure and ground state.", "Nearly all the compounds of Fr from which the hull is built are copies of like elements' compounds, so a missing competing phase is likelier than usual.", "In our tests on oxides, the gap in r²SCAN with a U missed measured ones by 0.5 eV on average, and was about as often too wide as too narrow.", "r²SCAN+U+rVV10 can choose the wrong magnetic order, or give one to a crystal that really has none."], "caution": "Some of these results are doubtful; see the notes after them.", "structure": {"cell": {"a": 10.523, "b": 6.659, "c": 6.693, "beta": 110.34}, "sites": [["Fr", "4i", 0.1907, 0, 0.5874], ["Fr", "4i", 0.3911, 0, 0.1697], ["Co", "2a", 0, 0, 0], ["O", "8j", 0.1057, 0.1915, 0.1675]], "relaxed_in": "r²SCAN+U+rVV10 (U = 2.3 eV on Co)", "starting_structure": "a guess, made by putting other elements into another crystal's structure, with its cell estimated from like compounds, by learned potentials and a fit to DFT's volumes"}, "values": {"electron_mass_mₑ": 45, "electron_masses_by_direction_mₑ": {"along b": 31, "at 3° from c": 34, "at 3° from the normal to the bc plane": "over 50"}, "electron_density_of_states_mass_mₑ": 13, "effective_density_of_conduction_states_at_300_K_per_cm3": 1.2e+21, "distance_to_the_next_conduction_band_of_its_spin_eV": 0.18, "hole_mass_mₑ": 25, "hole_masses_by_direction_mₑ": {"along b": 9.2, "at 6° from the normal to the ab plane": "over 50", "at 6° from a": "over 50"}, "hole_density_of_states_mass_mₑ": 14, "effective_density_of_valence_states_at_300_K_per_cm3": 1.3e+21, "distance_to_the_next_valence_band_of_its_spin_eV": 0.32}, "ground_state": {"method": "r²SCAN+U+rVV10", "program": "dft", "energy_above_hull_meV_per_atom": 74, "magnetic_order": "antiferromagnetic"}, "notes_on_the_results": {"notes": ["Electrons: 31.4 mₑ along b, 34.0 at 3° from c and 180 at 3° from the normal to the bc plane, with a harmonic mean of 44.9. Their density-of-states mass, with all bands and valleys, is 13.3 mₑ. At the edge's own wavevector, the next band of its spin lies 0.19 eV higher. Among the states within 0.1 eV of the edge, that vertical distance falls to about 0.18 eV.", "Holes: 9.25 mₑ along b, 130 at 6° from the normal to the ab plane and 210 at 6° from a, with a harmonic mean of 24.9. Their density-of-states mass, with all bands and valleys, is 13.7 mₑ. At the edge's own wavevector, the next band of its spin lies 0.40 eV lower. Among the states within 0.1 eV of the edge, that vertical distance falls to about 0.32 eV.", "The gap of these bands, 1.25 eV, is well under HSE06's, 2.46, but HSE06 can overstate the gaps of such compounds, so either may be the nearer.", "The magnetic cell is twice as large as the crystal's primitive cell. That folds the bands, so the next band can be the same one, brought from another wavevector."], "on_the_method": {"known_error": "We have no test on magnets or on bands as narrow as its electrons' and holes', whose masses depend strongly on the functional and the U, and whose real carriers often hop as small polarons."}}, "run_times": {"this_property": ["r²SCAN+U+rVV10 single point with band energies, 5 runs (18 atoms, 90 k-points, spin-polarised): from 64 s (bands at 1 k-point) to 4.9 min (bands at 320 k-points) on 16 vCPUs (Intel Xeon), summing to 12 min.", "BoltzTraP2, band interpolation and Boltzmann transport (18 atoms, 14 bands, 110 irreducible k-points): 6 s on 4 vCPUs (AMD EPYC).", "Together these used 3.3 vCPU-hours."]}}